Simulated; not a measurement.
{"formula": "Ag4Al5", "space_group": "C2/m", "property": "Bader charges", "method": {"name": "r²SCAN, with Bader's analysis of the density", "program": "our DFT code", "known_error": "In our tests on over 100 crystals, our DFT code's and VASP's mean charges of an element differed by 0.01 e in the median, and by about 0.3 e at most, in perchlorates, where our DFT code's match a calculation with all the electrons."}, "notes": ["Sites are numbered by element in the order of the structure's list, and are given only where an element's atoms differ by 0.05 e or more.", "A Bader charge is not an oxidation state: in a salt it's usually smaller, and in an alloy it also counts how the atoms share the space.", "Our own script averages the atoms' charges, and gives any maximum of the density on a bond between two like atoms of a non-metal or metalloid to those atoms.", "Electrons between the atoms, as in an electride, count as an atom's unless the density has a maximum there."], "caution": "The crystal's structure or ground state is in some doubt; see the notes after the results.", "values": {"mean_charges_e": {"Ag": -0.79, "Al": 0.63}, "charges_of_unlike_sites_e": {"Al1": 0.5, "Al2": 0.75, "Al3": 0.58}, "mean_basin_volumes_Å3": {"Ag": 20.3, "Al": 13.4}}, "structure": {"cell": {"a": 9.371, "b": 2.95, "c": 11.446, "beta": 110.52}, "sites": [["Ag", "4i", 0.1074, 0, 0.438], ["Ag", "4i", 0.2204, 0, 0.8827], ["Al", "2a", 0, 0, 0], ["Al", "4i", 0.3327, 0, 0.3383], ["Al", "4i", 0.4453, 0, 0.7793]], "relaxed_in": "r²SCAN", "starting_structure": "a calculated one from the Alexandria database"}, "ground_state": {"method": "r²SCAN", "program": "our DFT code", "energy_above_hull_meV_per_atom": 53, "magnetic_order": "none"}, "notes_on_the_results": {"notes": ["The remaining notes are on the crystal's structure and ground state.", "Another structure of this formula, one from Alexandria in space group P-1, lies 15 meV per atom below the crystal."]}, "run_times": {"this_property": ["Our DFT code, r²SCAN single point with Bader charges (9 atoms, 735 k-points): 11 s on 16 vCPUs (Intel Xeon)."]}}